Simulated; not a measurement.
{"formula": "SmPO4", "space_group": "P2_1/c", "property": "relaxed structure and formation energy", "method": {"name": "r²SCAN", "program": "our DFT code", "known_error": "On compounds of trivalent lanthanides with 4f in the core in our tests, it missed measured volumes by 1.5% and five formation enthalpies by 0.1 eV per atom on average. Its competing phases and elements may have used any of our builds. Put on one zero, their energies agreed within 0.13 meV per atom in nine of ten, but about one magnetic run in fifty ended in another state."}, "notes": ["A learned potential took the relaxation's first steps, and DFT finished it. No distortion of lower symmetry was looked for, except any that an order of spins or orbitals brings, so the crystal may be unstable against one.", "The hull is built from a list of measured and predicted phases of these elements, in the same method. Most of those were relaxed by a learned potential and then loosely by DFT, which in a few left the potential's cell as it was.", "A label such as O1 counts that element's sites, in the structure's order.", "The formation energy is relative to rhombohedral Sm, black P (measured enthalpies usually start from red P or else from white P, which lies higher) and O₂ molecules.", "Sm is calculated as trivalent, with its 4f electrons held in the core, so their moment and levels are left out. Its PAW file is pslibrary's, regenerated with an added f projector that was set by agreement with VASP.", "Holding 4f in the core leaves false steps in formation energy from one lanthanide to the next. In our tests against measurement, and relative to La₂O₃, the sesquioxides in plain r²SCAN are bound too weakly by 0.4 eV for each Pr, 0.25 for Nd and 0.1 for Sm, and too strongly by up to 0.1 for Tb to Er and 0.2 for Tm. Gd's and Lu's, with 4f in the valence, are 0.15 and 0.2 too weak on that scale. The steps are smaller in alloys. The energy above the hull mostly cancels these steps. A frozen 4f shell overstates the lanthanides' contraction. In our r²SCAN tests against measured cells, insulators' volumes were typically 2% too large with Pr or Nd and 1 to 2% too small with Dy to Tm, against 0.5% too large with Y, La or Lu. Sm's empty 4f level may really lie below the conduction band, and narrow the gap.", "The gap in r²SCAN is usually too narrow, unless a real 4f level lies inside it."], "structure": {"cell": {"a": 6.35, "b": 6.899, "c": 8.049, "beta": 126.07}, "sites": [["Sm", "4e", 0.1846, 0.1559, 0.2824], ["P", "4e", 0.3104, 0.6615, 0.1975], ["O", "4e", 0.1183, 0.6656, 0.6174], ["O", "4e", 0.1878, 0.5034, 0.2501], ["O", "4e", 0.3396, 0.6025, 0.0277], ["O", "4e", 0.4097, 0.2109, 0.1223]], "relaxed_in": "r²SCAN", "before_relaxation": {"source": "a measured one from the Crystallography Open Database", "space_group": "P2_1/c", "cell": {"a": 6.365, "b": 6.888, "c": 8.049, "beta": 126.3}, "sites": [["Sm", "4e", 0.1834, 0.1564, 0.2815], ["P", "4e", 0.3096, 0.6618, 0.1966], ["O", "4e", 0.1186, 0.6659, 0.6178], ["O", "4e", 0.1906, 0.502, 0.2501], ["O", "4e", 0.3354, 0.6025, 0.0252], ["O", "4e", 0.4104, 0.2125, 0.1217]]}}, "values": {"formation_energy_eV_per_atom": -3.272, "energy_above_hull_meV_per_atom": 0, "band_gap_eV": 6.43, "gap_is_direct": false, "least_direct_gap_eV": 6.48, "density_g_per_cm3": 5.72, "volume_Å3_per_atom": 11.88, "magnetic_order_without_4f_moments": "none", "dimensions_of_bonding": 3, "is_polar": false, "nearest_neighbours_Å": {"P–O": 1.53, "Sm–O": 2.4}, "neighbours": {"Sm": "9 O at 2.40 to 2.77 Å [1 more O at 3.21 Å]", "P": "4 O (1 at 1.53, 2 at 1.54 and 1 at 1.55 Å)", "O1": "1 P at 1.55 Å and 3 Sm (1 at 2.49, 1 at 2.60 and 1 at 2.77 Å)", "O2": "1 P at 1.54 Å and 2 Sm at 2.41 and 2.46 Å", "O3": "1 P at 1.54 Å and 2 Sm at 2.40 and 2.48 Å", "O4": "1 P at 1.53 Å and 2 Sm at 2.40 and 2.45 Å"}, "lowest_mixture_of_other_formulas": [{"formula": "Sm2P4O13", "space_group": "C222_1", "share_of_atoms": 0.633, "formation_energy_eV_per_atom": -2.888, "structure_is_by_analogy": true}, {"formula": "Sm3O3(PO4)", "space_group": "C2/m", "share_of_atoms": 0.367, "formation_energy_eV_per_atom": -3.504, "structure_is_by_analogy": true}], "energy_above_that_mixture_meV_per_atom": -158}, "measured": ["Measured at an unlisted temperature: a = 6.365 Å, b = 6.888 Å, c = 8.049 Å and β = 126.30° (Ni et al., American Mineralogist 80, 21, 1995; COD 9001651). The relaxed volume is 0.2% larger. In the measured cell, the relaxed fractional coordinates put every atom within 0.03 Å of its measured place.", "The measured enthalpy of formation is −3.396 eV per atom, at 298 K, by high-temperature drop solution calorimetry, taken here to be of the form with space group P2_1/c (Shelyug et al., Frontiers in Chemistry, 2018). Measured enthalpies take phosphorus as white or red, and white lies well above the black form that is calculated.", "The measured bulk modulus is 127 GPa, on a polycrystal (quoted by Chong et al., RSC Advances, 2024).", "The measured isotropic shear modulus is 62 GPa, on a polycrystal (quoted by Chong et al., RSC Advances, 2024).", "The measured isotropic Young's modulus is 160 GPa, on a polycrystal (quoted by Chong et al., RSC Advances, 2024).", "The measured melting point is 2189 K (quoted by Chong et al., RSC Advances, 2024).", "The measured mean linear thermal expansion is 9.7 × 10⁻⁶/K, from 293 to 1,273 K (quoted by Chong et al., RSC Advances, 2024).", "The measured thermal conductivity of the lattice is 3.9 W/(m K), at 323 K, on a polycrystal (quoted by Chong et al., RSC Advances, 2024).", "A measured enthalpy of formation is usually for about 298 K, and from the elements in their standard states. It includes zero-point motion and the heat that the compound and its elements take up from 0 K, which a calculated formation energy leaves out.", "Measured: formation enthalpy -1966 kJ/mol (monazite, powder, 298.15 K, high temperature drop solution calorimetry).", "Measured: formation enthalpy -1966 kJ/mol, or -3.396 eV/atom (monazite, powder, 298.15 K, high temperature drop solution calorimetry).", "Measured: volume 11.76 Å³/atom (diffraction).", "Measured: volume 11.85 Å³/atom (diffraction)."], "notes_on_the_results": {"notes": ["Through its 9 O, Sm shares edges with 6 Sm and 2 P, and corners with 5 P. Through its 4 O, P shares edges with 2 Sm, and corners with 5 Sm.", "Another structure of this formula, one from the Materials Project in space group I4_1/amd, lies 1 meV per atom below the crystal, which counts as a tie, and its volume is about 6% larger.", "The relaxed crystal is itself among the listed phases, one from the Materials Project, and the Materials Project or the COD lists a sample in its space group.", "No moments survive from a start with parallel spins.", "The band gap is indirect, from the zone-boundary point k = (0.5, 0, 0) to Γ. The least direct gap lies at Γ. Here k is in the reciprocal axes of the conventional cell."]}, "run_times": {"relaxation_and_ground_state": ["The learned potential PET-OMat, first guess at the structure, which DFT may not use (24 atoms): 10 s on 4 vCPUs (AMD EPYC).", "Our DFT code, r²SCAN single point (24 atoms, 36 k-points, spin-polarised): 18 s on 4 vCPUs (AMD EPYC).", "Our DFT code, r²SCAN single point (24 atoms, 144 k-points): 14 s on 16 vCPUs (Intel Xeon).", "Our DFT code, r²SCAN relaxation (24 atoms, 36 k-points, 5 steps): 20 s on 16 vCPUs (Intel Xeon).", "Our DFT code, r²SCAN single point with band energies (24 atoms, 36 k-points, bands at 98 k-points): 23 s on 16 vCPUs (Intel Xeon).", "Our DFT code, r²SCAN single point with band energies (24 atoms, 36 k-points, bands at 10 k-points): 10 s on 4 vCPUs (AMD EPYC).", "Together these used 18 vCPU-minutes."]}}